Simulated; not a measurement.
{"formula": "ScIr3", "space_group": "I4/mmm", "property": "relaxed structure and formation energy", "method": {"name": "r²SCAN", "program": "dft", "known_error": "On alloys and other crystals with few anions or none in our tests, it missed measured formation enthalpies by 0.05 eV per atom and volumes by 1.5% on average. Its competing phases and elements may have used any of our builds. Put on one zero, their energies agreed within 0.13 meV per atom in nine of ten, but about one magnetic run in fifty ended in another state."}, "notes": ["A learned potential took the relaxation's first steps, and DFT finished it. No distortion of lower symmetry was looked for, except any that an order of spins or orbitals brings, so the crystal may be unstable against one.", "The values with spin–orbit coupling rest on a further run, with no atom moved. All the others leave it out.", "The hull is built from a list of measured and predicted phases of these elements, in the same method. Most of those were relaxed by a learned potential and then loosely by DFT, which in a few left the potential's cell as it was.", "In our tests the cohesive energies of 22 transition metals missed by 0.4 eV per atom on average, and a compound carries its elements' errors in proportion.", "The states at the Fermi level are averaged over about 0.1 eV.", "A label such as Ir1 counts that element's sites, in the structure's order.", "The formation energy is relative to hcp Sc (ferromagnetic in r²SCAN, unlike the real metal; the moments lower that metal by about 40 meV per Sc atom) and fcc Ir."], "values": {"formation_energy_eV_per_atom": -0.633, "energy_above_hull_meV_per_atom": 32, "cohesive_energy_eV_per_atom": 6.98, "band_gap_eV": 0.0, "states_at_fermi_level_per_eV_per_atom": 0.63, "unenhanced_sommerfeld_coefficient_mJ_per_K2_per_mol_of_atoms": 1.49, "density_g_per_cm3": 17.12, "volume_Å3_per_atom": 15.07, "magnetic_order": "none", "formation_energy_with_spin_orbit_eV_per_atom": -0.626, "band_gap_with_spin_orbit_eV": 0.0, "states_at_fermi_level_with_spin_orbit_per_eV_per_atom": 0.65, "dimensions_of_bonding": 3, "is_polar": false, "nearest_neighbours_Å": {"Sc–Ir": 2.72, "Ir–Ir": 2.75}, "neighbours": {"Sc": "12 Ir (4 at 2.72, 4 at 2.77 and 4 at 2.84 Å) [cuboctahedron]", "Ir1": "4 Sc at 2.72 Å and 8 Ir (4 at 2.76 and 4 at 2.80 Å) [cuboctahedron]", "Ir2": "8 Ir (4 at 2.75 and 4 at 2.76 Å) and 4 Sc at 2.84 Å [cuboctahedron]", "Ir3": "8 Ir (4 at 2.75 and 4 at 2.80 Å) and 4 Sc at 2.77 Å [cuboctahedron]"}, "shortest_distances_of_other_pairs_Å": {"Sc–Sc": 3.78}, "lowest_mixture_of_other_formulas": [{"formula": "ScIr2", "space_group": "P6_3/mmc", "share_of_atoms": 0.6, "formation_energy_eV_per_atom": -0.848, "structure_is_from": "OQMD"}, {"formula": "ScIr7", "space_group": "Fm-3m", "share_of_atoms": 0.4, "formation_energy_eV_per_atom": -0.389, "structure_is_from": "Alexandria"}], "energy_above_that_mixture_meV_per_atom": 32}, "structure": {"cell": {"a": 3.908, "c": 15.793}, "sites": [["Sc", "4e", 0, 0, 0.1195], ["Ir", "4c", 0, 0.5, 0], ["Ir", "4d", 0, 0.5, 0.25], ["Ir", "4e", 0, 0, 0.3726]], "relaxed_in": "r²SCAN", "before_relaxation": {"source": "a calculated one from the Alexandria database", "space_group": "I4/mmm", "cell": {"a": 3.932, "c": 15.919}, "sites": [["Sc", "4e", 0, 0, 0.1196], ["Ir", "4c", 0, 0.5, 0], ["Ir", "4d", 0, 0.5, 0.25], ["Ir", "4e", 0, 0, 0.3729]]}}, "notes_on_the_results": {"notes": ["Another structure of this formula, one from the Materials Project in space group Pm-3m, lies 25 meV per atom below the crystal. That structure has a formation energy of −0.658 eV per atom and 15.0 Å³ per atom, and is listed with 4 atoms in its primitive cell. On its own mesh of k-points, that structure's gap is zero in r²SCAN. The Materials Project or the COD lists a sample in that space group.", "The ScIr₂ in the mixture lies 37 meV per atom below a measured form, which is in space group Fd-3m (COD 2310175).", "No lower state came from starting with parallel or opposed spins."]}, "run_times": {"relaxation_and_ground_state": ["The learned potential PET-MAD, first guess at the structure, which DFT may not use (8 atoms): 16 s on 4 vCPUs (Intel Xeon).", "r²SCAN single point, 12 runs: from 8 s (8 atoms, 392 k-points, light settings) to 40 s (16 atoms, 196 k-points, spin-polarised, light settings) on 4 vCPUs (Intel Xeon), summing to 3.5 min.", "r²SCAN single point, 2 runs (16 atoms, spin-polarised, light settings): 13 s (200 k-points) and 22 s (288 k-points) on 16 vCPUs (AMD EPYC).", "r²SCAN relaxation (8 atoms, 400 k-points, 5 steps): 21 s on 4 vCPUs (Intel Xeon).", "r²SCAN single point with band energies (8 atoms, 400 k-points, bands at 172 k-points): 41 s on 4 vCPUs (Intel Xeon).", "r²SCAN single point with density of states (8 atoms, 144 k-points, 1,152-point k-mesh for the density of states): 10 s on 4 vCPUs (AMD EPYC).", "r²SCAN+SOC single point with density of states (8 atoms, 144 k-points, 1,152-point k-mesh for the density of states): 11 s on 16 vCPUs (AMD EPYC).", "Together these used 32 vCPU-minutes."]}}